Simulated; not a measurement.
{"material": "amorphous Ga₄₅In₄₅Zn₁₀ oxide", "nominal_atomic_percent": {"Ga": 18.37, "In": 18.37, "O": 59.18, "Zn": 4.08}, "how_its_cells_were_made": "The learned potential PET-MAD-S 1.6 cooled 6 melts of about 98 atoms (starting temperature 3200 to 3600 K) at 70 to 80 K/ps, with its pressure corrected to DFT's, to 45% of their starting temperature, and then to 300 K in a few ps. VASP, in r²SCAN+rVV10 without spin, then relaxed each glass's atoms and volume at 0 K. Springs kept the hot anions from pairing. So fast a quench leaves more disorder than a real glass has, and the composition may really crystallise or unmix.", "cell": "Number 4 of 6. One cell's values scatter about the glass's.", "atoms_in_the_cell": {"Ga": 18, "In": 18, "O": 58, "Zn": 4}, "structure": {"method": "A learned potential's quench, last relaxed in r²SCAN+rVV10 by our DFT code.", "cubic_cell_side_angstrom": 10.638, "positions_angstrom": {"Ga": [[7.94, 3.1, 1.61], [5.95, 7.73, 7.9], [10.26, 1.78, 4.46], [8.51, 4.07, 4.65], [5.89, 5.08, 6.27], [9.12, 0.55, 1.94], [7.92, 2.13, 7.26], [1.8, 1.09, 1.7], [2.93, 5.78, 6.8], [3.25, 9.05, 7.0], [9.23, 9.0, 4.15], [6.67, 5.66, 2.08], [3.79, 6.12, 3.78], [1.48, 6.49, 1.55], [3.89, 6.4, 10.12], [5.99, 1.28, 10.26], [9.66, 4.63, 7.63], [3.1, 8.89, 1.95]], "In": [[3.03, 0.86, 4.74], [3.92, 3.66, 1.68], [2.28, 3.89, 9.59], [9.31, 6.24, 0.0], [0.1, 9.08, 0.94], [8.69, 7.49, 6.59], [6.06, 1.99, 4.37], [5.77, 8.67, 3.83], [0.99, 7.54, 8.46], [8.54, 9.81, 9.13], [0.24, 10.55, 6.72], [6.51, 8.46, 0.54], [6.39, 4.2, 9.43], [0.44, 5.58, 4.67], [4.71, 2.21, 7.31], [0.5, 3.68, 1.86], [2.81, 0.29, 9.36], [10.33, 1.86, 9.63]], "O": [[0.32, 3.56, 8.43], [2.12, 9.83, 5.69], [5.27, 10.54, 4.53], [4.21, 1.17, 0.06], [2.08, 7.4, 6.48], [6.62, 2.84, 0.42], [7.65, 8.44, 4.92], [4.94, 5.24, 2.65], [7.86, 4.48, 2.84], [5.38, 7.41, 9.62], [6.28, 2.07, 8.65], [4.16, 0.1, 7.54], [4.43, 4.6, 10.43], [3.2, 7.23, 0.95], [2.89, 2.51, 8.24], [2.68, 5.9, 8.7], [4.14, 2.45, 5.34], [4.28, 5.69, 5.52], [3.76, 7.97, 3.73], [1.54, 4.72, 6.24], [8.09, 3.81, 8.1], [0.96, 0.56, 8.5], [2.63, 8.84, 8.72], [2.0, 4.79, 0.79], [1.34, 8.26, 2.52], [9.69, 0.17, 0.19], [10.29, 3.71, 3.84], [9.04, 0.97, 8.14], [10.37, 7.67, 4.85], [2.04, 5.74, 3.35], [9.29, 5.37, 5.88], [7.31, 5.51, 0.29], [6.92, 10.39, 10.46], [7.98, 1.66, 2.82], [6.72, 3.96, 5.13], [4.98, 9.34, 1.73], [10.36, 5.76, 1.79], [9.76, 10.58, 4.96], [10.03, 8.81, 7.67], [7.22, 9.04, 7.7], [4.88, 8.32, 6.53], [6.63, 1.33, 6.25], [0.59, 7.37, 10.54], [0.1, 1.22, 2.64], [6.76, 7.44, 2.38], [1.14, 1.64, 5.53], [9.8, 6.24, 8.48], [9.5, 3.11, 0.62], [2.91, 0.04, 2.86], [5.08, 4.37, 7.73], [1.45, 2.18, 0.14], [9.03, 2.57, 5.71], [9.14, 9.39, 2.37], [2.31, 2.7, 2.61], [6.93, 6.37, 7.11], [8.5, 8.17, 10.47], [5.19, 2.25, 2.56], [1.97, 10.11, 0.64]], "Zn": [[4.69, 0.56, 1.97], [1.68, 8.3, 4.54], [5.94, 10.16, 6.49], [1.52, 2.9, 6.89]]}}, "density": {"method": "The volume that VASP's r²SCAN+rVV10 gave after the learned potential's quench.", "known_error": "It was 4% from the measured density (root mean square) in 45 oxide glasses and dense films.", "g_per_cm3": 6.22}, "thermal_conductivity": {"method": "Calculated by the harmonic theory of Allen and Feldman, in r²SCAN+rVV10 without spin, by our plane-wave PAW DFT code. That relaxed the cell's atoms again at its volume, to 0.003 eV/Å, and found its force constants by perturbation theory, at 500 eV and Γ. They were interpolated to 4×4×4 wavevectors, with the long-ranged forces of the Born charges. A mode's diffusivity sums its couplings to the others by the heat flux, and we gave that sum's delta function a Gaussian's standard deviation of 1 meV, which is four spacings of the lower half of the modes. The modes have Bose–Einstein statistics, and the structure is frozen at every temperature. Anharmonicity, the long free paths of sound waves, any electrons' heat and a film's interfaces are left out.", "known_error": "It usually reads low, and it failed its check on films. For about 55 bulk oxide glasses at room temperature, it gave a median 0.8 of the measured value, and 0.65 to 1.1 for eight in ten. About a quarter of those were measured as diffusivities, which we multiplied by our own heat capacities. For 19 oxide and nitride films the median was 0.8 too, but that range was 0.5 to 1.6, and it predicted the changes between one laboratory's films no better than assuming none. In–Zn and In–Ga–Zn oxides read 0.45 to 0.75, and no oxide of Hf or Zr could be checked. Other temperatures are nearly unchecked, and the cold values can be much lower still, as Si₃N₄'s was at 100 K.", "at_300_k_w_per_m_k": 0.83, "along_x_y_and_z_at_300_k_w_per_m_k": [0.812, 0.852, 0.824], "by_temperature_w_per_m_k": {"100 K": 0.461, "150 K": 0.613, "200 K": 0.714, "250 K": 0.782, "300 K": 0.83, "400 K": 0.886, "500 K": 0.917, "600 K": 0.935}}, "dielectric_response": {"method": "Perturbation theory in r²SCAN+rVV10 by our DFT code, on a shifted 2×2×2 mesh, with the ions' part from the harmonic modes at Γ. One soft mode can dominate that part in a cell.", "known_error": "These weren't themselves checked against measurements. In 356 oxide cells both constants were a median 2% above those of a method in VASP, whose static constant erred by about 25% against measured oxides. That one was 1.6 to 1.8 times too high for five of nine films with much La or Zr, and only 0.4 to 0.6 of the four highest measured constants, those of Nb₂O₅, SrTa₂O₆, LaLuO₃ and a bismuth borate.", "electronic_dielectric_constant": 4.15, "static_dielectric_constant": 14.8, "mean_born_charges_e": {"Ga": 2.95, "In": 3.3, "O": -2.09, "Zn": 2.15}}, "run_times": ["r²SCAN+rVV10 relaxation, perturbation theory with a field and Allen–Feldman sums in our DFT code (98 atoms): 634 s on 16 vCPUs (AMD EPYC)."]}